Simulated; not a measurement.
{"material": "amorphous SiO₂/largely crystalline HfO₂ with an oxide layer of 50% Ce and 50% Te", "family": "dipole layers between amorphous silica and largely crystalline hafnia", "design": {"dopant": "Ce", "codopant": "Te", "share": 50}, "added_cations_1e14_per_cm2": {"Ce": 3.63, "Te": 3.63}, "method": "Learned potentials made this structure. NEP89 quenched the two films, and PET-MAD relaxed them, and then, with every mass set to 25 u, melted the middle of the stack at 5000 K, held it at 3200 K for 4.5 ps, cooled it to 1400 K in 9 ps and then to 100 K, and relaxed it. r²SCAN at 500 eV (PAW, Γ point, dipole correction) then relaxed it for up to 12 steps, towards 0.12 eV/Å. Atoms tagged 0 stayed where the potentials put them, and those tagged 2 moved as one body. The undoped stacks' and crystalline oxides' values were calculated beforehand in the DFT code, with the same PAW files. A threshold shift is the vacuum step of a blank, which is the same stack with a layer of HfO₂, less this stack's.", "check_against_measurements": "This method missed its check: for six elements, differences between mean shifts were 0.32 V off, where 0.25 was allowed and predicting no change gives 0.44. That supports a large change's direction, and not its size. The other quantities are unchecked. No measured shift was compared for Ce. No measured shift was compared for Te.", "limits": "There is no silicon channel, gate metal or fixed charge, and the layer was put at the interface by hand. The potentials have no explicit long-range electrostatics. PET-MAD's energies favour large dipoles more than r²SCAN's do, so it probably exaggerates differences between layers. The slab's free faces can set its gap. The melt's height is fixed by an assumed volume for each oxide, which the added thickness mostly repeats.", "note": "This is one small glass. Its step scatters from glass to glass by 0.6 to 1.2 V, depending on the layer, so only the mean of many is a prediction. A state's shares are as the DFT code divides it among the atoms, and another division would give other shares.", "zero_of_the_shifts": "The blank only adds HfO₂ to HfO₂, which should shift nothing, yet its vacuum step lies 0.26 ± 0.05 V from that of the stack with no layer, for an unknown cause. So the zero of these shifts is unsure by about that much, and those from the blank were mostly more negative than the measured ones.", "threshold_shift_of_all_cells_V": {"mean": -0.607, "standard_error": 0.07, "cells": 121, "mean_from_the_stack_with_no_layer": -0.352}, "r2SCAN": {"vacuum_step_hafnia_less_silica_eV": -0.687, "slab_gap_eV": 1.545, "highest_filled_state_shares": {"Si": 0.0, "O": 0.95, "Hf": 0.05, "Te": 0.0, "Ce": 0.0}, "lowest_empty_state_shares": {"Si": 0.0, "O": 0.04, "Hf": 0.0, "Te": 0.0, "Ce": 0.96}, "threshold_shift_V": -0.718, "largest_force_left_eV_per_angstrom": 0.076, "dopants": {"Ce": {"effective_coordination_number": 5.0, "oxygen_bond_angstrom": 2.223, "share_of_its_oxygens_on_Si": 0.1, "share_of_its_oxygens_on_Hf": 0.81}, "Te": {"effective_coordination_number": 3.21, "oxygen_bond_angstrom": 1.924, "share_of_its_oxygens_on_Si": 0.25, "share_of_its_oxygens_on_Hf": 0.67}}, "Si_O_Si_bridges": 44, "oxygens_on_one_Si": 8, "O_O_bonds": 0}, "structure_from_the_learned_potentials": {"cell_angstrom": [10.5, 10.5, 30.0], "elements": "Si O Si O O Si Si O Si O O O O Si O Si O O O O Si O Si O O Si Si Si O O O O Si O O Si O O O Si O O O Si O Si O O O O O O O Si Si O O O O O O O Si Si Si O Si O O Si O O O Hf O O O Hf Hf O Hf O O O O O O O O O O Hf O O O Hf O O O Hf O O O O O Hf O O O Hf O Hf O Hf Hf O Hf O O O O O Hf Hf O Hf Hf O O O Hf O Hf Hf O O Hf O O O Hf O Hf Hf O O O O O O Te O Ce O O Ce Te O O O Ce O Ce Te O Te O O", "tags": "000011000110111111111010000111101010110101001101010011001110000000001100122111212212122122211111112122112221221221221211122211112212211221222111111111111111111111111111", "positions_angstrom": [[4.75, 7.036, 8.806], [2.42, 5.132, 6.06], [0.911, 1.338, 6.325], [9.968, 1.146, 5.556], [1.423, 1.31, 15.438], [7.369, 5.683, 9.505], [4.015, 5.354, 6.438], [6.361, 6.863, 9.016], [9.177, 10.267, 5.989], [10.128, 8.318, 9.693], [5.258, 0.755, 12.476], [8.077, 5.046, 8.159], [2.385, 3.165, 13.281], [4.227, 0.584, 11.232], [7.149, 3.03, 12.966], [9.12, 7.901, 10.839], [2.179, 3.721, 10.691], [8.925, 5.656, 17.636], [4.594, 1.061, 9.723], [2.13, 8.687, 9.697], [1.354, 4.645, 9.623], [4.184, 5.686, 8.047], [3.135, 8.233, 10.888], [8.884, 2.545, 8.271], [4.571, 6.675, 5.65], [6.017, 2.934, 6.413], [1.333, 4.062, 6.654], [8.271, 0.28, 10.81], [2.45, 7.753, 12.243], [6.84, 4.644, 10.676], [4.106, 9.477, 11.183], [9.097, 10.41, 7.629], [1.8, 4.494, 14.024], [2.568, 8.235, 5.669], [2.801, 1.276, 11.517], [8.727, 3.839, 7.298], [8.562, 0.849, 12.302], [7.088, 0.922, 9.917], [7.56, 3.459, 6.208], [10.063, 5.551, 11.987], [10.188, 4.301, 6.661], [9.411, 0.962, 20.328], [1.618, 2.688, 5.819], [0.97, 7.788, 9.022], [1.458, 6.235, 9.224], [10.044, 1.052, 12.968], [4.386, 8.223, 7.746], [0.391, 2.118, 12.074], [6.209, 0.022, 7.665], [9.654, 0.665, 10.032], [0.701, 8.116, 7.487], [10.209, 9.089, 5.469], [10.451, 4.81, 10.558], [1.934, 2.576, 11.834], [6.171, 10.5, 6.035], [0.667, 1.459, 7.925], [8.401, 6.575, 10.339], [5.982, 5.323, 13.222], [4.101, 7.093, 10.265], [5.818, 1.536, 5.574], [7.659, 10.104, 5.459], [1.819, 3.884, 8.175], [4.148, 8.184, 6.123], [5.887, 1.155, 8.775], [1.2, 8.951, 6.183], [4.926, 4.071, 6.021], [9.696, 1.158, 8.515], [5.078, 9.391, 5.534], [0.787, 4.038, 15.27], [7.083, 4.526, 12.334], [1.77, 10.483, 6.195], [5.759, 2.565, 7.984], [4.282, 5.959, 16.729], [4.338, 2.526, 24.116], [0.337, 9.529, 22.528], [4.393, 4.344, 20.408], [1.466, 2.375, 18.741], [5.86, 9.579, 19.977], [7.004, 7.776, 23.014], [2.089, 8.008, 15.841], [4.34, 6.024, 24.115], [3.194, 0.776, 24.538], [3.941, 9.616, 19.698], [5.636, 7.774, 24.486], [9.324, 2.76, 18.58], [0.34, 6.028, 22.528], [5.588, 9.528, 22.53], [8.134, 9.161, 11.066], [0.385, 4.275, 24.483], [8.114, 2.526, 22.725], [8.116, 6.026, 22.723], [5.489, 6.048, 20.413], [5.986, 8.337, 18.202], [3.97, 6.711, 19.35], [9.537, 1.829, 14.376], [7.93, 7.523, 18.524], [3.412, 9.95, 14.04], [8.211, 9.52, 19.049], [8.444, 4.276, 24.536], [0.528, 6.01, 20.367], [5.585, 2.527, 22.529], [3.196, 7.777, 24.537], [1.097, 9.738, 18.699], [1.384, 7.751, 20.922], [0.334, 2.525, 22.525], [9.589, 2.525, 24.113], [3.193, 4.276, 24.541], [3.204, 3.204, 16.683], [5.635, 4.275, 24.486], [9.592, 9.525, 24.116], [6.641, 0.838, 20.776], [9.589, 6.025, 24.113], [0.388, 0.777, 24.485], [8.012, 1.138, 18.758], [1.752, 4.276, 23.012], [2.866, 9.527, 22.726], [2.619, 0.541, 19.158], [5.588, 6.025, 22.528], [8.101, 0.95, 16.674], [6.797, 2.825, 18.857], [1.615, 4.203, 20.848], [8.446, 0.778, 24.54], [4.34, 9.526, 24.115], [7.002, 0.776, 23.015], [5.67, 3.195, 15.33], [8.136, 4.323, 19.182], [5.016, 5.04, 15.038], [3.283, 0.33, 17.183], [2.863, 2.527, 22.727], [2.867, 6.025, 22.726], [5.545, 2.65, 20.441], [5.636, 0.778, 24.487], [1.752, 0.775, 23.011], [6.809, 9.69, 16.689], [1.444, 5.645, 18.616], [8.114, 9.526, 22.732], [1.754, 7.776, 23.012], [8.169, 8.155, 16.627], [8.445, 7.773, 24.54], [0.387, 7.777, 24.484], [7.002, 4.276, 23.012], [9.617, 4.414, 20.484], [7.267, 2.234, 14.758], [0.192, 2.558, 20.304], [8.527, 3.729, 15.692], [5.238, 8.83, 15.683], [6.418, 0.322, 14.806], [9.486, 7.218, 19.787], [6.784, 5.857, 18.899], [3.976, 2.03, 19.477], [8.577, 5.707, 15.773], [0.765, 5.299, 13.057], [2.882, 4.17, 18.786], [8.647, 5.046, 12.593], [6.145, 0.301, 18.26], [3.78, 7.772, 17.492], [10.449, 2.474, 16.011], [6.881, 4.308, 20.917], [6.746, 5.84, 15.847], [9.988, 7.229, 12.068], [10.391, 9.411, 20.282], [1.51, 0.823, 20.884], [1.584, 8.558, 14.037], [3.346, 1.566, 15.787], [3.083, 5.337, 14.416], [5.244, 9.606, 13.767], [0.273, 10.17, 13.277], [6.619, 7.811, 20.788]]}, "structure_after_r2SCAN": {"cell_angstrom": [10.5, 10.5, 30.0], "elements": "Si O Si O O Si Si O Si O O O O Si O Si O O O O Si O Si O O Si Si Si O O O O Si O O Si O O O Si O O O Si O Si O O O O O O O Si Si O O O O O O O Si Si Si O Si O O Si O O O Hf O O O Hf Hf O Hf O O O O O O O O O O Hf O O O Hf O O O Hf O O O O O Hf O O O Hf O Hf O Hf Hf O Hf O O O O O Hf Hf O Hf Hf O O O Hf O Hf Hf O O Hf O O O Hf O Hf Hf O O O O O O Te O Ce O O Ce Te O O O Ce O Ce Te O Te O O", "tags": "000011000110111111111010000111101010110101001101010011001110000000001100122111212212122122211111112122112221221221221211122211112212211221222111111111111111111111111111", "positions_angstrom": [[4.75, 7.036, 8.806], [2.42, 5.132, 6.06], [0.911, 1.338, 6.325], [9.968, 1.146, 5.556], [1.707, 1.622, 15.208], [7.378, 5.699, 9.481], [4.015, 5.354, 6.438], [6.361, 6.863, 9.016], [9.177, 10.267, 5.989], [10.128, 8.344, 9.672], [5.368, 0.806, 12.307], [8.077, 5.046, 8.159], [2.48, 3.399, 13.212], [4.238, 0.635, 11.166], [7.238, 3.048, 12.805], [9.1, 7.949, 10.808], [2.281, 3.869, 10.654], [9.149, 6.072, 17.204], [4.548, 1.059, 9.638], [2.129, 8.718, 9.646], [1.367, 4.685, 9.592], [4.184, 5.686, 8.047], [3.124, 8.28, 10.843], [8.884, 2.545, 8.271], [4.571, 6.675, 5.65], [6.017, 2.934, 6.413], [1.333, 4.062, 6.654], [8.273, 0.33, 10.819], [2.396, 7.827, 12.181], [6.84, 4.649, 10.605], [4.073, 9.534, 11.132], [9.097, 10.41, 7.629], [1.908, 4.763, 13.925], [2.568, 8.235, 5.669], [2.893, 1.424, 11.542], [8.727, 3.839, 7.298], [8.649, 0.915, 12.286], [7.081, 0.951, 9.918], [7.56, 3.459, 6.208], [10.044, 5.613, 11.914], [10.188, 4.301, 6.661], [9.71, 1.427, 19.956], [1.618, 2.688, 5.819], [0.97, 7.788, 9.022], [1.489, 6.26, 9.194], [10.157, 1.219, 12.86], [4.386, 8.223, 7.746], [0.486, 2.262, 11.922], [6.209, 0.022, 7.665], [9.657, 0.67, 10.026], [0.701, 8.116, 7.487], [10.209, 9.089, 5.469], [10.453, 4.842, 10.497], [2.029, 2.738, 11.791], [6.171, 10.5, 6.035], [0.667, 1.459, 7.925], [8.408, 6.612, 10.293], [5.938, 5.294, 13.121], [4.098, 7.128, 10.259], [5.818, 1.536, 5.574], [7.659, 10.104, 5.459], [1.819, 3.884, 8.175], [4.148, 8.184, 6.123], [5.887, 1.155, 8.775], [1.2, 8.951, 6.183], [4.926, 4.071, 6.021], [9.696, 1.158, 8.515], [5.078, 9.391, 5.534], [0.983, 4.331, 15.249], [7.072, 4.545, 12.251], [1.77, 10.483, 6.195], [5.759, 2.565, 7.984], [4.381, 6.099, 16.729], [4.639, 3.026, 23.671], [0.639, 10.03, 22.082], [4.699, 4.85, 19.862], [1.688, 2.86, 18.173], [6.076, 10.031, 19.682], [7.305, 8.276, 22.568], [2.268, 8.319, 15.814], [4.642, 6.525, 23.67], [3.496, 1.277, 24.092], [4.162, 10.142, 19.346], [5.938, 8.275, 24.04], [9.568, 3.173, 18.198], [0.641, 6.528, 22.082], [5.89, 10.029, 22.084], [8.122, 9.211, 11.062], [0.686, 4.776, 24.037], [8.415, 3.026, 22.279], [8.418, 6.526, 22.277], [5.802, 6.526, 20.025], [6.202, 8.768, 17.955], [4.227, 7.37, 19.224], [9.761, 2.09, 14.215], [8.207, 7.971, 18.164], [3.55, 10.048, 13.856], [8.488, 9.967, 18.698], [8.746, 4.776, 24.09], [0.858, 6.5, 19.92], [5.887, 3.027, 22.084], [3.498, 8.277, 24.092], [1.385, 10.267, 18.217], [1.681, 8.252, 20.473], [0.636, 3.025, 22.08], [9.891, 3.025, 23.667], [3.495, 4.777, 24.095], [3.537, 3.65, 16.024], [5.937, 4.775, 24.04], [9.894, 10.025, 23.67], [6.932, 1.333, 20.377], [9.89, 6.525, 23.667], [0.689, 1.277, 24.039], [8.236, 1.552, 18.455], [2.054, 4.776, 22.566], [3.168, 10.027, 22.28], [2.903, 1.048, 18.688], [5.89, 6.526, 22.083], [8.261, 1.278, 16.371], [7.051, 3.286, 18.438], [1.918, 4.675, 20.359], [8.748, 1.278, 24.095], [4.641, 10.027, 23.669], [7.304, 1.276, 22.569], [5.908, 3.329, 15.233], [8.403, 4.771, 18.755], [5.026, 5.124, 15.011], [3.744, 0.844, 16.768], [3.165, 3.027, 22.282], [3.168, 6.525, 22.28], [5.797, 3.139, 19.996], [5.938, 1.278, 24.042], [2.054, 1.276, 22.565], [6.93, 10.06, 16.445], [1.872, 6.282, 18.194], [8.416, 10.027, 22.286], [2.056, 8.276, 22.566], [8.314, 8.609, 16.284], [8.747, 8.274, 24.094], [0.688, 8.278, 24.038], [7.304, 4.776, 22.566], [9.929, 4.907, 20.008], [7.502, 2.4, 14.651], [0.483, 3.04, 19.856], [8.676, 4.018, 15.47], [5.349, 9.047, 15.501], [6.507, 0.528, 14.579], [9.831, 7.693, 19.322], [7.055, 6.317, 18.496], [4.212, 2.569, 19.009], [8.62, 5.927, 15.384], [0.759, 5.372, 12.959], [3.18, 4.642, 18.257], [8.622, 5.131, 12.522], [6.352, 0.738, 18.001], [3.904, 8.137, 17.33], [10.738, 2.686, 15.873], [7.168, 4.771, 20.489], [6.798, 6.069, 15.591], [9.963, 7.286, 12.03], [10.687, 9.886, 19.844], [1.828, 1.362, 20.413], [1.71, 8.775, 13.973], [3.65, 1.918, 15.271], [3.149, 5.702, 14.23], [5.393, 9.72, 13.612], [0.409, 10.354, 13.191], [6.974, 8.269, 20.399]]}, "run_times": ["melt and quench of 2 cells with the learned potential PET-MAD, 64 runs (168 atoms): 3,313 to 7,117 s each on 4 vCPUs (AMD EPYC).", "r²SCAN relaxation, 127 runs (168 atoms): 425 to 18,325 s each on 16 vCPUs (AMD EPYC, Intel Xeon).", "HSE06 single point, 4 runs (168 atoms): 764 to 3,109 s each on 16 vCPUs (AMD EPYC, Intel Xeon)."]}